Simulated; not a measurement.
{"material": "amorphous Si₆₄Al₃₆ oxynitride with 52% N", "family": "silicate glasses and oxynitrides", "design": {"base": "Si", "second": "Al", "second_percent": 36, "third": null, "third_percent": 0, "fourth": null, "fourth_percent": 0, "nitrogen": 52}, "nominal_atomic_percent": {"Al": 14.73, "N": 30.73, "O": 28.36, "Si": 26.18}, "method": "One cell of this glass, which learned potentials quenched from the melt and DFT then relaxed. One cell's values scatter about the glass's. Springs kept the hot anions from pairing. So fast a quench leaves more disorder than a real glass has, and the composition may really crystallise or unmix. VASP then calculated the cells in r²SCAN+rVV10 at one k-point, without spin. A cell counts as relaxed if no force is over 0.15 eV/Å. A learned potential proposes how the ions follow a strain or a field, and directions in which it slides are pinned. That can leave one cell's modulus a fifth too high. The moduli are Voigt's averages, an upper bound. Neighbours are counted within 1.32 times the cation's usual distance to its three nearest anions, and their means are over the cations. The mean bond length averages each kind of bond's median. The formation energy is from the elements' crystals and molecules, whose runs had their own cutoff and k-meshes, with no correction. The electrons' responses are plain r²SCAN's. The spectrum is of independent electrons on a finer mesh, with the empty bands raised by HSE06's shift. Tauc's line is fitted where α is 30,000 to 200,000 per cm, and no gap is given where it ends well below the cells' lowest transitions. The index is at 633 nm, from ε∞ in a finite field, with that spectrum's dispersion.", "check_against_measurements": {"summary": "Against measurements on dense films and bulk glasses of oxides and oxynitrides, this method's mean error, and its root-mean-square error in a change, were: density 1% low and 5% (45 cases); Young's modulus 18% low and 21% (29 cases); index 1% high and 3% (34 cases); dielectric constant κ 3% low and 37% (76 cases); Tauc gap 13% low and 23% (31 cases, and 1 with no value). Over amorphous materials of all sorts, they were 1% high and 2% for 50 bond lengths, and 1% high and 13% for 53 coordination numbers. No formation energy or thermal conductivity was compared.", "properties": {"density": {"bar": "met", "least_change_taken_as_resolved": "12%"}, "Young's modulus": {"bar": "missed, with an error in a change of 21% (23% among films), against a bar of 11% and 64% for predicting no change", "least_change_taken_as_resolved": "26%"}, "refractive index": {"bar": "missed, with an error in a change of 4.1% among films, against a bar of 3.5% and 19% for predicting no change", "least_change_taken_as_resolved": "7%"}, "dielectric constant κ": {"bar": "missed, with an error in a change of 37% (45% among films), against a bar of 15% and 90% for predicting no change", "least_change_taken_as_resolved": "45%"}, "Tauc gap": {"bar": "missed, with an error in a change of 23%, against a bar of 9% and 39% for predicting no change", "least_change_taken_as_resolved": "26%"}, "mean bond length": {"bar": "missed, with an error in a change of 2.7% among films, against a bar of 2% and 22% for predicting no change", "least_change_taken_as_resolved": "4%"}, "mean coordination number": {"bar": "missed, with an error in a change of 13% (15% among films), against a bar of 10% and 69% for predicting no change", "least_change_taken_as_resolved": "17%"}}}, "atoms_in_the_cell": {"Al": 15, "N": 31, "O": 28, "Si": 26}, "density_g_per_cm3": 2.891, "youngs_modulus_gpa": 158.037, "mean_coordination": 4.146, "mean_bond_length_angstrom": 1.757, "formation_energy_ev_per_atom": -1.965, "static_dielectric_constant": 8.29, "refractive_index": 1.827, "tauc_gap_ev": 5.038, "bulk_modulus_gpa": 113.94, "shear_modulus_gpa": 62.277, "electronic_dielectric_constant": 3.263, "hse06_gap_between_levels_at_gamma_ev": 3.722, "failures": [], "structure_from_the_learned_potential": {"cubic_cell_side_angstrom": 10.519, "positions_angstrom": {"Al": [[5.982, 4.614, 5.58], [7.844, 4.58, 1.561], [1.529, 5.308, 3.243], [3.251, 7.748, 9.82], [8.306, 3.819, 7.153], [7.178, 9.811, 2.965], [10.446, 9.037, 6.959], [4.699, 9.216, 4.86], [8.15, 7.535, 0.769], [0.9, 7.182, 0.813], [1.556, 2.601, 5.07], [1.72, 4.888, 0.163], [5.685, 7.655, 7.76], [6.319, 1.531, 7.373], [0.549, 3.06, 7.877]], "N": [[3.004, 3.745, 0.797], [7.508, 0.628, 8.554], [3.81, 3.258, 8.618], [9.522, 6.636, 10.42], [4.788, 5.18, 6.911], [0.784, 0.876, 4.664], [8.333, 4.512, 5.363], [7.108, 3.402, 2.726], [2.813, 9.514, 8.793], [1.764, 6.184, 7.034], [1.827, 6.591, 9.746], [7.261, 7.438, 6.845], [8.1, 8.557, 9.563], [10.127, 7.528, 8.064], [0.942, 5.591, 1.626], [0.504, 6.106, 4.554], [6.072, 0.79, 2.785], [10.474, 10.155, 8.616], [3.272, 6.945, 5.317], [6.544, 3.356, 7.399], [9.057, 10.088, 6.522], [4.326, 8.239, 3.277], [5.459, 4.469, 9.921], [0.496, 4.51, 9.13], [5.907, 6.294, 4.583], [4.58, 0.916, 7.629], [8.651, 5.24, 8.23], [3.489, 5.376, 3.139], [1.78, 9.615, 2.777], [6.683, 9.116, 4.718], [0.035, 8.831, 0.606]], "O": [[1.892, 3.476, 3.476], [4.0, 7.163, 8.187], [10.207, 0.646, 2.1], [4.051, 10.169, 1.34], [3.002, 2.437, 6.036], [5.566, 9.188, 8.854], [4.345, 2.647, 2.734], [8.61, 0.048, 3.961], [8.998, 5.01, 3.036], [6.522, 10.31, 0.45], [9.426, 2.261, 7.784], [7.822, 8.539, 2.073], [8.599, 7.209, 4.594], [4.771, 8.919, 6.645], [9.464, 2.518, 3.879], [8.77, 3.989, 0.248], [4.995, 1.876, 0.268], [6.965, 1.039, 5.828], [1.512, 0.492, 0.231], [6.58, 6.642, 9.017], [3.273, 10.237, 4.957], [0.613, 3.48, 6.231], [4.687, 7.101, 0.173], [1.091, 8.683, 5.571], [2.585, 8.102, 0.983], [1.793, 1.59, 8.269], [7.004, 6.076, 1.015], [5.701, 3.073, 4.814]], "Si": [[7.802, 10.276, 5.431], [1.785, 10.06, 4.429], [0.862, 6.21, 8.437], [3.302, 8.968, 2.15], [3.288, 3.818, 2.501], [4.321, 6.626, 3.916], [0.759, 10.14, 1.42], [5.256, 4.154, 8.192], [4.251, 3.248, 10.301], [9.35, 5.799, 4.501], [6.976, 9.869, 9.491], [5.836, 2.422, 3.346], [7.065, 7.439, 5.146], [5.807, 6.048, 10.362], [9.082, 0.598, 7.915], [8.171, 6.897, 8.191], [1.562, 6.989, 5.529], [1.572, 0.118, 9.167], [9.95, 1.009, 3.65], [5.341, 0.611, 1.234], [9.833, 8.479, 9.614], [3.339, 2.051, 7.532], [3.488, 6.248, 6.896], [8.329, 3.649, 3.86], [9.423, 5.038, 9.748], [4.253, 9.848, 7.943]]}}, "structure_relaxed_by_dft": {"cubic_cell_side_angstrom": 10.503, "positions_angstrom": {"Al": [[5.993, 4.615, 5.578], [7.832, 4.566, 1.555], [1.523, 5.3, 3.229], [3.245, 7.736, 9.81], [8.294, 3.805, 7.137], [7.17, 9.798, 2.955], [10.434, 9.022, 6.957], [4.705, 9.219, 4.844], [8.131, 7.522, 0.774], [0.916, 7.177, 0.823], [1.552, 2.605, 5.056], [1.701, 4.874, 0.162], [5.674, 7.627, 7.747], [6.312, 1.526, 7.374], [0.549, 3.049, 7.863]], "N": [[2.98, 3.723, 0.789], [7.498, 0.63, 8.557], [3.804, 3.255, 8.594], [9.5, 6.627, 10.39], [4.801, 5.197, 6.905], [0.781, 0.881, 4.668], [8.302, 4.518, 5.35], [7.091, 3.385, 2.702], [2.811, 9.493, 8.791], [1.76, 6.175, 7.024], [1.821, 6.581, 9.736], [7.252, 7.421, 6.831], [8.084, 8.544, 9.563], [10.111, 7.508, 8.051], [0.916, 5.58, 1.622], [0.501, 6.094, 4.54], [6.051, 0.782, 2.789], [10.462, 10.138, 8.596], [3.263, 6.914, 5.295], [6.535, 3.353, 7.395], [9.04, 10.061, 6.518], [4.329, 8.233, 3.271], [5.438, 4.468, 9.916], [0.505, 4.492, 9.12], [5.903, 6.282, 4.567], [4.575, 0.907, 7.623], [8.653, 5.223, 8.206], [3.482, 5.368, 3.114], [1.776, 9.606, 2.771], [6.673, 9.107, 4.71], [0.048, 8.817, 0.602]], "O": [[1.879, 3.469, 3.466], [3.986, 7.155, 8.18], [10.192, 0.664, 2.097], [4.021, 10.171, 1.333], [3.003, 2.433, 6.014], [5.569, 9.169, 8.825], [4.333, 2.639, 2.734], [8.597, 0.052, 3.956], [8.963, 5.01, 3.024], [6.494, 10.281, 0.462], [9.407, 2.256, 7.761], [7.828, 8.52, 2.085], [8.593, 7.207, 4.589], [4.764, 8.891, 6.623], [9.434, 2.522, 3.887], [8.75, 3.969, 0.241], [4.993, 1.879, 0.259], [6.97, 1.049, 5.83], [1.5, 0.516, 0.226], [6.573, 6.616, 9.002], [3.272, 10.226, 4.955], [0.612, 3.485, 6.22], [4.696, 7.118, 0.17], [1.092, 8.669, 5.57], [2.587, 8.083, 0.99], [1.79, 1.585, 8.248], [6.993, 6.066, 1.024], [5.719, 3.078, 4.807]], "Si": [[7.792, 10.259, 5.428], [1.784, 10.054, 4.421], [0.861, 6.193, 8.424], [3.298, 8.959, 2.151], [3.274, 3.805, 2.489], [4.318, 6.612, 3.898], [0.759, 10.135, 1.416], [5.251, 4.156, 8.181], [4.233, 3.244, 10.281], [9.334, 5.793, 4.488], [6.967, 9.851, 9.488], [5.825, 2.412, 3.342], [7.053, 7.43, 5.133], [5.8, 6.042, 10.353], [9.066, 0.59, 7.908], [8.164, 6.874, 8.173], [1.562, 6.972, 5.516], [1.567, 0.116, 9.151], [9.933, 1.015, 3.651], [5.319, 0.618, 1.237], [9.82, 8.431, 9.607], [3.341, 2.044, 7.512], [3.48, 6.24, 6.881], [8.29, 3.644, 3.855], [9.408, 5.017, 9.728], [4.247, 9.82, 7.923]]}}, "run_times": ["melt and quench on the learned potential PET-MAD-S 1.6 (with VASP's single points, to correct its pressure), 6 runs (98 to 103 atoms): 5,689 to 6,276 s each on 4 vCPUs (AMD EPYC).", "r²SCAN+rVV10 relaxation in VASP, 6 runs (98 to 103 atoms): 192 to 461 s each on 16 vCPUs (AMD EPYC, Intel Xeon).", "r²SCAN response to a field in VASP, 4 runs (98 to 100 atoms): 426 to 1,004 s each on 16 vCPUs (AMD EPYC, Intel Xeon).", "r²SCAN+rVV10 force constants in VASP, 4 runs (98 to 100 atoms): 386 to 587 s each on 16 vCPUs (AMD EPYC).", "r²SCAN+rVV10 elastic constants in VASP, 6 runs (98 to 103 atoms): 488 to 896 s each on 16 vCPUs (AMD EPYC, Intel Xeon).", "HSE06 levels in VASP, 4 runs (98 to 100 atoms): 86 to 127 s each on 16 vCPUs (AMD EPYC, Intel Xeon).", "r²SCAN optical spectrum in VASP, 4 runs (98 to 100 atoms): 301 to 532 s each on 16 vCPUs (AMD EPYC, Intel Xeon)."]}